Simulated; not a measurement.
{"formula": "KAgFeCl5", "space_group": "C2/c", "property": "relaxed structure and formation energy", "method": {"name": "r²SCAN+U+rVV10 (U = 2.5 eV on Fe)", "program": "dft", "known_error": "On oxides and halides with a U in our tests, it missed measured formation enthalpies by 0.03 eV per atom and volumes by 2% on average. Its competing phases and elements may have used any of our builds. Put on one zero, their energies agreed within 0.13 meV per atom in nine of ten, but about one magnetic run in fifty ended in another state."}, "notes": ["A learned potential took the relaxation's first steps, and DFT finished it. No distortion of lower symmetry was looked for, except any that an order of spins or orbitals brings, so the crystal may be unstable against one.", "The hull is built from a list of measured and predicted phases of these elements, in the same method. Most of those were relaxed by a learned potential and then loosely by DFT, which in a few left the potential's cell as it was.", "The energies of the metals with a U, and of O₂, F₂ and Cl₂, each have a shift that is fitted to measured formation enthalpies.", "A label such as Cl1 counts that element's sites, in the structure's order.", "The formation energy is relative to bcc K, fcc Ag, Fe's fitted energy and Cl₂'s fitted energy.", "Our list of phases has no other structure of this formula, so none was compared.", "Its gap is called direct or indirect in the zone of the magnetic cell, which is twice as large as the crystal's primitive cell and folds its bands.", "In our tests on five chlorides and bromides, the gap in r²SCAN with a U was up to 1.5 eV too narrow.", "r²SCAN+U+rVV10 can choose the wrong magnetic order, or give one to a crystal that really has none."], "structure": {"cell": {"a": 8.962, "b": 12.059, "c": 8.653, "beta": 111.29}, "sites": [["K", "4e", 0, 0.3421, 0.25], ["Ag", "4a", 0, 0, 0], ["Fe", "4e", 0, 0.6726, 0.25], ["Cl", "4e", 0, 0.0896, 0.25], ["Cl", "8f", 0.1309, 0.2222, 0.6329], ["Cl", "8f", 0.1639, 0.4338, 0.9489]], "relaxed_in": "r²SCAN+U+rVV10 (U = 2.5 eV on Fe)", "before_relaxation": {"source": "a calculated one from the Alexandria database", "space_group": "C2/c", "cell": {"a": 9.34, "b": 12.419, "c": 8.788, "beta": 109.91}, "sites": [["K", "4e", 0, 0.3375, 0.25], ["Ag", "4a", 0, 0, 0], ["Fe", "4e", 0, 0.6707, 0.25], ["Cl", "4e", 0, 0.0851, 0.25], ["Cl", "8f", 0.1269, 0.2257, 0.6345], ["Cl", "8f", 0.1565, 0.4331, 0.9393]]}}, "values": {"formation_energy_eV_per_atom": -1.238, "energy_above_hull_meV_per_atom": 35, "band_gap_eV": 0.93, "gap_is_direct": true, "least_direct_gap_eV": 0.93, "density_g_per_cm3": 2.9, "volume_Å3_per_atom": 27.23, "magnetic_order": "antiferromagnetic", "kind_of_order_is_decided_in_this_method": true, "net_moment_μB_per_formula_unit": 0.0, "dimensions_of_bonding": 3, "is_polar": false, "nearest_neighbours_Å": {"Fe–Cl": 2.21, "Ag–Cl": 2.42, "K–Cl": 3.05}, "neighbours": {"K": "9 Cl at 3.05 to 3.60 Å", "Ag": "6 Cl (2 at 2.42, 2 at 2.98 and 2 at 2.99 Å, the nearest two 180° apart) [AgCl₆ octahedron, uneven bonds, angles 79 to 101°]", "Fe": "4 Cl (2 at 2.21 and 2 at 2.22 Å) [FeCl₄ tetrahedron]", "Cl1": "2 Ag at 2.42 Å (127° apart) and 1 K at 3.05 Å", "Cl2": "1 Fe at 2.21 Å, 1 Ag at 2.98 Å and 2 K at 3.18 and 3.41 Å", "Cl3": "1 Fe at 2.22 Å, 1 Ag at 2.99 Å and 2 K at 3.25 and 3.60 Å"}, "shortest_distances_of_other_pairs_Å": {"K–Fe": 3.99}, "lowest_mixture_of_other_formulas": [{"formula": "KFeCl4", "space_group": "P2_1/c", "share_of_atoms": 0.75, "formation_energy_eV_per_atom": -1.492, "structure_is_from": "the Materials Project"}, {"formula": "AgCl", "space_group": "Fm-3m", "share_of_atoms": 0.25, "formation_energy_eV_per_atom": -0.617, "structure_is_from": "the Materials Project"}], "energy_above_that_mixture_meV_per_atom": 35}, "notes_on_the_results": {"notes": ["Through its 6 Cl, Ag shares corners with 2 Ag (Ag–Cl–Ag 127°) and 4 Fe. Through its 4 Cl, Fe shares corners with 4 Ag. That count leaves out K.", "Occupations of the d shells' natural orbitals, out of 1 for each spin, with U = 2.5 eV on Fe: Fe, majority 1.00 × 5 and minority 0.26 × 2, 0.22, 0.14, 0.12."]}, "run_times": {"relaxation_and_ground_state": ["The learned potential PET-OMat, first guess at the structure, which DFT may not use (16 atoms): 10 s on 4 vCPUs (Intel Xeon).", "r²SCAN+U+rVV10 single point, 18 runs (spin-polarised): from 4 s (16 atoms, 3×3×3 k-mesh) to 75 s (32 atoms, 64 k-points) on 16 vCPUs, summing to 4.8 min.", "r²SCAN+U+rVV10 single point (16 atoms, 30 k-points, light settings): 18 s on 4 vCPUs (Intel Xeon).", "r²SCAN+U+rVV10 relaxation, 2 runs (16 atoms, spin-polarised): 20 s (45 k-points, 2 steps) and 26 s (3×3×3 k-mesh, 6 steps) on 16 vCPUs (Intel Xeon).", "r²SCAN+U+rVV10 single point with band energies, 2 runs (32 atoms, 64 k-points, spin-polarised): 68 s (bands at 71 k-points) and 2.5 min (bands at 114 k-points) on 16 vCPUs.", "Together these used 2.5 vCPU-hours."]}}